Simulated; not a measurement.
{"formula": "Ca8Pd2Au", "space_group": "Cm", "property": "relaxed structure and formation energy", "method": {"name": "r²SCAN", "program": "dft", "known_error": "On alloys and other crystals with few anions or none in our tests, it missed measured formation enthalpies by 0.05 eV per atom and volumes by 1.5% on average. Its competing phases and elements may have used any of our builds. Put on one zero, their energies agreed within 0.13 meV per atom in nine of ten, but about one magnetic run in fifty ended in another state."}, "notes": ["A learned potential took the relaxation's first steps, and DFT finished it. No distortion of lower symmetry was looked for, except any that an order of spins or orbitals brings, so the crystal may be unstable against one.", "The values with spin–orbit coupling rest on a further run, with no atom moved. All the others leave it out.", "The hull is built from a list of measured and predicted phases of these elements, in the same method. Most of those were relaxed by a learned potential and then loosely by DFT, which in a few left the potential's cell as it was.", "In our tests the cohesive energies of 22 transition metals missed by 0.4 eV per atom on average, and a compound carries its elements' errors in proportion.", "The states at the Fermi level are averaged over about 0.1 eV.", "A label such as Ca1 counts that element's sites, in the structure's order.", "The formation energy is relative to fcc Ca, fcc Pd (ferromagnetic in r²SCAN, unlike the real metal; the moments lower that metal by about 10 meV per Pd atom) and fcc Au.", "Our list of phases has no other structure of this formula, so none was compared."], "structure": {"cell": {"a": 8.793, "b": 13.13, "c": 6.299, "beta": 107.75}, "sites": [["Ca", "2a", 0, 0, 0], ["Ca", "2a", 0.2768, 0, 0.6162], ["Ca", "4b", 0.132, 0.2829, 0.7971], ["Ca", "4b", 0.3426, 0.3678, 0.3914], ["Ca", "4b", 0.4295, 0.1341, 0.1962], ["Pd", "4b", 0.1428, 0.1866, 0.3175], ["Au", "2a", 0.6346, 0, 0.9922]], "relaxed_in": "r²SCAN", "before_relaxation": {"source": "a calculated one from the Alexandria database", "space_group": "Cm", "cell": {"a": 8.893, "b": 13.212, "c": 6.191, "beta": 107.43}, "sites": [["Ca", "2a", 0, 0, 0], ["Ca", "2a", 0.2701, 0, 0.616], ["Ca", "4b", 0.1301, 0.2789, 0.8011], ["Ca", "4b", 0.3392, 0.3683, 0.3928], ["Ca", "4b", 0.4283, 0.1331, 0.1998], ["Pd", "4b", 0.1382, 0.1867, 0.3138], ["Au", "2a", 0.6332, 0, 0.9839]]}}, "values": {"formation_energy_eV_per_atom": -0.415, "energy_above_hull_meV_per_atom": 75, "cohesive_energy_eV_per_atom": 2.99, "band_gap_eV": 0.0, "states_at_fermi_level_per_eV_per_atom": 0.63, "unenhanced_sommerfeld_coefficient_mJ_per_K2_per_mol_of_atoms": 1.48, "density_g_per_cm3": 3.5, "volume_Å3_per_atom": 31.49, "magnetic_order": "none", "formation_energy_with_spin_orbit_eV_per_atom": -0.417, "band_gap_with_spin_orbit_eV": 0.0, "states_at_fermi_level_with_spin_orbit_per_eV_per_atom": 0.62, "dimensions_of_bonding": 3, "is_polar": true, "nearest_neighbours_Å": {"Ca–Pd": 2.91, "Ca–Au": 3.07}, "neighbours": {"Ca1": "2 Pd at 3.17 Å, 1 Au at 3.20 Å and 8 Ca at 3.62 to 4.05 Å", "Ca2": "2 Pd at 3.09 Å, 1 Au at 3.31 Å and 6 Ca at 3.75 to 3.92 Å", "Ca3": "1 Au at 3.10 Å, 2 Pd at 3.30 and 3.49 Å and 6 Ca at 3.60 to 3.82 Å", "Ca4 and Ca5": "2 Pd at 2.91 to 2.96 Å, 1 Au at 3.07 to 3.14 Å and 9 Ca at 3.46 to 4.05 Å", "Pd": "8 Ca at 2.91 to 3.49 Å", "Au": "8 Ca at 3.07 to 3.31 Å"}, "lowest_mixture_of_other_formulas": [{"formula": "Ca3Pd", "space_group": "Pnma", "share_of_atoms": 0.364, "formation_energy_eV_per_atom": -0.424, "structure_is_from": "the Materials Project"}, {"formula": "Ca5Au2", "space_group": "C2/c", "share_of_atoms": 0.318, "formation_energy_eV_per_atom": -0.573, "structure_is_from": "the Materials Project"}, {"formula": "Ca5Pd2", "space_group": "C2/c", "share_of_atoms": 0.318, "formation_energy_eV_per_atom": -0.484, "structure_is_from": "the Materials Project"}], "energy_above_that_mixture_meV_per_atom": 75}, "notes_on_the_results": {"notes": ["No lower state came from starting with parallel or opposed spins."]}, "run_times": {"relaxation_and_ground_state": ["The learned potential PET-MAD, first guess at the structure, which DFT may not use (11 atoms): 15 s on 4 vCPUs (AMD EPYC).", "r²SCAN single point, 2 runs (11 atoms): 22 s (96 k-points, light settings) and 59 s (30 k-points, spin-polarised) on 4 vCPUs (AMD EPYC).", "r²SCAN single point, 12 runs (11 atoms): from 17 s to 43 s (both of those: 96 k-points, spin-polarised, light settings) on 16 vCPUs (AMD EPYC), summing to 4.8 min.", "r²SCAN relaxation (11 atoms, 135 k-points, 4 steps): 19 s on 16 vCPUs (AMD EPYC).", "r²SCAN single point with band energies (11 atoms, 135 k-points, bands at 219 k-points): 38 s on 16 vCPUs (AMD EPYC).", "r²SCAN single point with density of states (11 atoms, 75 k-points, 600-point k-mesh for the density of states): 32 s on 16 vCPUs (AMD EPYC).", "r²SCAN+SOC single point with density of states (11 atoms, 75 k-points, 600-point k-mesh for the density of states): 93 s on 16 vCPUs (AMD EPYC).", "Together these used 2.2 vCPU-hours."]}}